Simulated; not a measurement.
{"formula": "CuHg2BS4", "space_group": "I-4", "property": "surface energy and band edges", "of": {"face": "(1 0 0)", "termination": "S, with S at 0.55 Å beneath it as cut"}, "method": {"name": "r²SCAN on a slab, with HSE06 for the band edges that are marked so", "program": "dft", "known_error": "In our tests on ten faces, ionisation energies were on average 0.4 eV off in HSE06 and 0.8 in r²SCAN, and up to 1.1 and 1.7 too low (MgO), and seven faces' affinities 0.3 and 0.4 eV off on average, and up to 0.9 and 1.2; the surface energy is untested."}, "notes": ["The cut isn't flat, but goes round some atoms.", "The cut breaks 10.7 Hg–S (2.55 to 2.61 Å) and 3.6 B–S (1.94 Å) bonds per nm², for the two new faces together.", "The slab is bare and stoichiometric. A learned potential (PET-OMat) chose its cut and starting positions, from which r²SCAN relaxed it, with its middle held. A reconstruction may have been missed.", "The values leave out spin–orbit coupling.", "The remaining notes are on the crystal's structure and ground state.", "r²SCAN puts Cu's and Ag's filled d levels too high, so such a compound's gap is typically 0.6 to 1.1 eV too narrow, and can close."], "caution": "Some of these results are doubtful; see the notes after them.", "structure": {"cell": {"a": 5.493, "c": 10.195}, "sites": [["Cu", "2a", 0, 0, 0], ["Hg", "2b", 0, 0, 0.5], ["Hg", "2c", 0, 0.5, 0.25], ["B", "2d", 0, 0.5, 0.75], ["S", "8g", 0.1786, 0.2794, 0.8638]], "relaxed_in": "r²SCAN", "starting_structure": "a calculated one from the Alexandria database", "slab": {"atoms": 48, "thickness_A": 16.5, "surface_cell": {"a": 5.49, "b": 10.19, "gamma": 90.0}}}, "values": {"surface_energy_J_per_m2": 0.3, "ionisation_energy_eV": 4.91, "electron_affinity_eV": 4.47, "ionisation_energy_hse06_eV": 5.41, "electron_affinity_hse06_eV": 4.16, "gap_at_face_eV": 0.44, "tensile_surface_stress_averaged_over_directions_N_per_m": 0.3, "outer_atoms_move_out_from_slab_middle_A": {"S": 0.85}}, "ground_state": {"method": "r²SCAN", "program": "dft", "energy_above_hull_meV_per_atom": 34, "magnetic_order": "none"}, "notes_on_the_results": {"notes": ["Relaxing moves Hg atoms by up to 2.8 Å, so the values are of a face that has rearranged, and may no longer end as it was cut."]}, "run_times": {"this_property": ["The learned potential PET-OMat, first guess at the structure, which DFT may not use (8 atoms): 8 s on 4 vCPUs (Intel Xeon).", "The learned potential PET-OMat, screening and relaxations of candidate slabs, 4 runs (at most 128 atoms): from 83 s (1 face) to 6.0 min (14 faces) on 16 vCPUs, summing to 11 min.", "r²SCAN relaxation in a fixed cell (32 atoms, 15 k-points, cell with vacuum, 8 steps): 94 s on 16 vCPUs (Intel Xeon).", "r²SCAN single point, 4 runs: from 17 s (8 atoms, 225 k-points) to 2.5 min (32 atoms, 18 k-points, cell with vacuum) on 4 vCPUs (Intel Xeon), summing to 3.8 min.", "r²SCAN relaxation in a fixed cell, 3 runs (cell with vacuum): from 78 s (48 atoms, 10 k-points, 6 steps) to 2.6 min (72 atoms, 10 k-points, 6 steps) on 16 vCPUs (Intel Xeon), summing to 6.2 min.", "r²SCAN single point, 18 runs: from 21 s (16 atoms, 108 k-points) to 12 min (144 atoms, 20 k-points, cell with vacuum) on 16 vCPUs (Intel Xeon), summing to 42 min.", "r²SCAN single point, 3 runs: from 32 s (8 atoms, 252 k-points) to 64 s (32 atoms, 6 k-points, cell with vacuum) on 4 vCPUs (Intel Xeon), summing to 2.5 min.", "r²SCAN single point with band energies, 2 runs (cell with vacuum): 1.8 min (48 atoms, 18 k-points, bands at 18 k-points) and 4.6 min (72 atoms, 12 k-points, bands at 22 k-points) on 16 vCPUs (Intel Xeon).", "r²SCAN single point with band energies, 2 runs (8 atoms, bands at 1 k-point): 14 s (5×5×5 k-mesh) and 15 s (128 k-points) on 4 vCPUs (Intel Xeon).", "HSE06 single point with band energies (8 atoms, 5×5×5 k-mesh, bands at 2 k-points): 38 s on 16 vCPUs (AMD EPYC).", "HSE06 single point, 2 runs (6 k-points, cell with vacuum): 2.7 min (32 atoms) and 6.8 min (48 atoms) on 16 vCPUs (Intel Xeon).", "Together these used 21 vCPU-hours.", "These runs were for 6 cuts of its faces together."]}}